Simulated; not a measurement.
{"formula": "SnGe(PO4)2", "space_group": "C2/m", "property": "large polarons", "method": {"name": "r²SCAN, by Fröhlich's model and Feynman's solution of it, from the band masses, the Born charges and the vibrations at Γ", "program": "dft", "known_error": "In our tests on six simple semiconductors and halides, the electrons' coupling lay within 20% of the value that follows from measurements in five (listed by Devreese, arXiv:cond-mat/0004497) and was half of it in CuCl (whose measured phonon we took from memory), and holes, edges of d or f bands and compounds of Pb, Bi or Po weren't tested."}, "notes": ["The values leave out spin–orbit coupling.", "The remaining notes are on the crystal's structure and ground state.", "The gap in r²SCAN is typically 20 to 30% too narrow, by our tests."], "caution": "Some of these results are doubtful; see the notes after them.", "structure": {"cell": {"a": 7.846, "b": 5.111, "c": 7.329, "beta": 93.12}, "sites": [["Sn", "2a", 0, 0, 0], ["Ge", "2c", 0, 0, 0.5], ["P", "4i", 0.3641, 0, 0.707], ["O", "4i", 0.231, 0, 0.5475], ["O", "4i", 0.301, 0, 0.8976], ["O", "8j", 0.0214, 0.2528, 0.3136]], "relaxed_in": "r²SCAN", "starting_structure": "a calculated one from the Open Quantum Materials Database"}, "values": {"electron_frohlich_coupling": null, "electron_polaron_binding_meV": null, "electron_polaron_mass_m_e": null, "hole_frohlich_coupling": null, "hole_polaron_binding_meV": null, "hole_polaron_mass_m_e": null, "mean_longitudinal_polar_phonon_meV": null}, "ground_state": {"method": "r²SCAN", "program": "dft", "energy_above_hull_meV_per_atom": 37, "magnetic_order": "none"}, "notes_on_the_results": {"notes": ["A vibration at Γ is imaginary, at 79i cm⁻¹, so the crystal would distort. That vibration's kinetic energy is 64% Sn and 24% O. The model can't be solved with that vibration. ε∞, which doesn't depend on the vibrations, is 3.43."]}, "run_times": {"this_property": ["r²SCAN DFPT Γ-point phonons, permittivity and Born charges with their ground state (12 atoms, 64 k-points, further k-points of its own for the field's response): 22 s on 16 vCPUs (AMD EPYC).", "r²SCAN single point with band energies, 4 runs (12 atoms, 64 k-points): from 7 s (bands at 10 k-points) to 20 s (bands at 105 k-points) on 4 vCPUs (AMD EPYC), summing to 44 s.", "r²SCAN single point with band energies (12 atoms, 64 k-points, bands at 196 k-points): 9 s on 16 vCPUs (AMD EPYC).", "Together these used 11 vCPU-minutes."]}}